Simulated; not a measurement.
{"formula": "C3H2N6O2", "space_group": "P2_12_12_1", "property": "spin–orbit splittings at the band edges", "method": {"name": "r²SCAN with spin–orbit coupling", "program": "dft", "known_error": "In our tests on 11 semiconductors with no atom heavier than tellurium, r²SCAN's split-off energies were typically 5% under the measured ones (in Carrier and Wei, arXiv:cond-mat/0403409), while its gaps are usually too narrow, and its spin splittings have had only one test against measurement (Sakano et al., arXiv:1205.3005)."}, "notes": ["The bands, and so the gap, were made self-consistent with spin–orbit coupling, with no atom moved.", "Coordinates of k are in the reciprocal axes of the conventional cell.", "The remaining notes are on the crystal's structure and ground state.", "In a crystal of molecules, the gap in r²SCAN+rVV10 was typically 35 to 45% narrower than by G₀W₀ in our tests."], "values": {"r²SCAN_gap_without_the_coupling_eV": 3.71, "r²SCAN_gap_with_the_coupling_eV": 3.71, "valence_top_at": "near k = (0.29, 0, 0)", "conduction_bottom_at": "near k = (0.46, 0.38, 0)", "valence_spin_splitting_meV": 1, "conduction_spin_splitting_meV": 0}, "structure": {"cell": {"a": 5.36, "b": 6.027, "c": 17.324}, "sites": [["C", "4a", 0.045, 0.0244, 0.4607], ["C", "4a", 0.2202, 0.052, 0.9282], ["C", "4a", 0.2334, 0.0541, 0.2338], ["H", "4a", 0.0617, 0.9788, 0.9586], ["H", "4a", 0.2093, 0.2331, 0.9317], ["O", "4a", 0.0791, 0.4479, 0.3469], ["O", "4a", 0.2338, 0.1324, 0.1056], ["N", "4a", 0.008, 0.8697, 0.8207], ["N", "4a", 0.0496, 0.8442, 0.7471], ["N", "4a", 0.1211, 0.0429, 0.1584], ["N", "4a", 0.1437, 0.578, 0.0137], ["N", "4a", 0.1316, 0.9627, 0.2954], ["N", "4a", 0.2007, 0.9857, 0.8476]], "relaxed_in": "r²SCAN+rVV10", "starting_structure": "a measured one from the Crystallography Open Database"}, "ground_state": {"method": "r²SCAN+rVV10", "program": "dft", "energy_above_hull_meV_per_atom": 635, "magnetic_order": "none"}, "notes_on_the_results": {"notes": ["Without the coupling, neither edge is a threefold level that lies clear of the other bands, so no split-off energy is given.", "Spins at the valence edge: the band's two branches lie within 1 meV of each other. The edge is a valley away from the k-points at which time reversal makes them meet, so it has no linear coefficient.", "Spins at the conduction edge: the band's two branches lie within 1 meV of each other. At the zone-boundary point k = (0.5, 0.5, 0) the level is fourfold, or nearly, so no one linear coefficient describes it."]}, "run_times": {"this_property": ["r²SCAN single point (52 atoms, 18 k-points): 48 s on 4 vCPUs (Intel Xeon).", "r²SCAN single point (52 atoms, 72 k-points): 33 s on 16 vCPUs (Intel Xeon).", "r²SCAN single point with band energies, 2 runs (52 atoms, 18 k-points): 39 s (bands at 36 k-points) and 45 s (bands at 50 k-points) on 16 vCPUs (Intel Xeon).", "r²SCAN+SOC single point with band energies (52 atoms, 18 k-points, with a search for the band edges over many further k-points): 3.8 min on 16 vCPUs (Intel Xeon).", "Together these used 94 vCPU-minutes."]}}